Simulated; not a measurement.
{"formula": "Ir3Si", "space_group": "I4/mcm", "property": "electron–phonon coupling and superconductivity", "method": {"name": "Harmonic phonons and their coupling to the electrons by linear response in r²SCAN, without spin–orbit coupling, and then the isotropic Eliashberg equations, with an assumed μ* of 0.13, the conventional value (arXiv:cond-mat/9604124), which we take at the phonons' root mean square energy", "program": "dft", "known_error": "In our tests on 39 superconductors it gave 0.3 to 5.5 times the measured transition temperature, and typically 1.3 times, on 20 its λ was typically 1.5 times the value inferred from experiment, and a few metals that hardly superconduct, or don't, got transitions of up to 12 K."}, "notes": ["The mesh of phonons stands for a supercell 13 Å wide. The electrons' smearing of 0.4 eV, with which the phonons were calculated, can hide a weak charge-density wave. For the sums over the Fermi surface, the phonons and their coupling were interpolated onto a much denser mesh.", "Our own script gets the gap at 0 K, which is Δ and not 2Δ, from the isotropic transition by Mitrović's fit, the coherence length from that gap, and the penetration depth from λ and the plasma energy, as means over directions for a crystal without defects."], "caution": "Some of these results are doubtful; see the notes after them.", "structure": {"cell": {"a": 5.244, "c": 7.978}, "sites": [["Ir", "4a", 0, 0, 0.25], ["Ir", "8h", 0.184, 0.684, 0], ["Si", "4b", 0, 0.5, 0.25]], "relaxed_in": "r²SCAN", "starting_structure": "a calculated one from the Materials Project"}, "values": {"electron_phonon_coupling_lambda": 0.51, "lambda_by_the_element_that_moves": {"Ir": 0.46, "Si": 0.05}, "three_lowest_branches_share_of_lambda_percent": 16, "most_strongly_coupled_share_of_the_zone_that_gives_half_of_lambda_percent": 43, "superconducting_temperature_K": 1.3, "superconducting_temperature_at_other_mu_star_K": {"0.10": 2.2, "0.16": 0.68}, "superconducting_temperature_anisotropic_K": 1.4, "superconducting_temperature_by_mcmillans_formula_K": 1.5, "superconducting_temperature_by_allen_and_dynes_formula_K": 1.5, "superconducting_gap_meV": 0.2, "gap_spread_percent": 47, "london_penetration_depth_nm": 94, "coherence_length_nm": 160, "sommerfeld_coefficient_with_phonon_enhancement_mJ_per_K2_per_mol_of_formula_units": 10, "states_of_both_spins_at_fermi_level_per_eV_per_atom": 0.71, "plasma_energy_eV": 2.6, "root_mean_square_fermi_speed_1e6_m_per_s": 0.22, "coupling_weighted_logarithmic_mean_phonon_energy_meV": 16, "coupling_weighted_root_mean_square_phonon_energy_meV": 20, "lambda_times_mean_square_phonon_energy_meV2": 190, "phonon_energy_below_which_half_of_lambda_lies_meV": 17, "highest_phonon_energy_meV": 56}, "ground_state": {"method": "r²SCAN", "program": "dft", "energy_above_hull_meV_per_atom": 29, "magnetic_order": "none"}, "notes_on_the_results": {"notes": ["The density of states is averaged over much less than 0.1 eV, and a mean over that range differs from it.", "The anisotropic transition temperature is from equations that let the gap vary over the Fermi surface, and follow the density of states away from the Fermi level. At a quarter of that temperature, the middle 90% of the states at the Fermi level have gaps of 0.15 to 0.24 meV, a spread of 47% of their mean.", "With an eighth of the points on the mesh for the Fermi surface, λ comes out 17% lower, and the transition 0.9 K lower. That is usually mostly the coarser mesh's own error, and no error bar. The full mesh's density of states is within 3% of the converged one. The phonons' own mesh wasn't refined. At q = (0.5, 0, 0.5) in the reciprocal axes of the cell that is given, where a distortion would double the primitive cell, the phonons are merely interpolated, so an instability there could be missed.", "The Fermi level lies on a narrow peak, where the density of states is 35% above its mean over about 0.2 eV either way. The smeared phonons don't feel that peak, and scattering would wash it out, so λ may be too high. Spin–orbit coupling is left out, which may matter with Ir."]}, "run_times": {"this_property": ["r²SCAN single point, 2 runs (8 atoms): 5 s (75 k-points) and 10 s (800 k-points) on 4 vCPUs (AMD EPYC).", "r²SCAN relaxation (8 atoms, 7×7×7 k-mesh, 3 steps): 9 s on 4 vCPUs (AMD EPYC).", "r²SCAN DFPT electron–phonon coupling with its ground state, Boltzmann resistivity and Eliashberg equations (8 atoms, 432 k-points, 16-point q-mesh, 8,192-point fine k- and q-mesh): 91 min on 60 vCPUs (Intel Xeon).", "Together these used 91 vCPU-hours."]}}